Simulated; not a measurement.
{"material": "amorphous Sm₀.₇Sr₀.₃O₁.₃₅ on 4H-SiC", "family": "amorphous insulators on GaN and silicon carbide", "design": {"channel": "4H-SiC", "host": "Sm", "guest": "Sr", "share": 0.3, "nitrogen": 0}, "what": "one periodic stack of partly crystallised Sm₀.₇Sr₀.₃O₁.₃₅ and 4H-SiC(0001), with two interfaces", "formula": "Sm26Sr11C120H24O62Si120", "method": "Quenched from the melt with the learned potential PET-MAD, and partly relaxed in r²SCAN (our DFT code) with the channel's inner planes held. The barriers use this stack's line-up, HSE06 edges for the channel, and dielectric-dependent PBE0 edges for the vibrating glass. The channel is two mirrored halves, whose backs are capped with hydrogen and face each other across a gap.", "check_against_measurements": {"summary": "Barriers for holes were compared with 18 photoemission values from three groups, mostly of simple oxides on GaN. A change of insulator within one group's values was 0.63 eV off, against 1.03 eV for predicting no change, but among the metal oxides alone it was hardly better than predicting no change. Barriers for electrons failed the same check (1.6 eV off, no better than no change), and oxynitrides, the interface's own dipole and the other properties are unchecked.", "properties": {"barrier for holes": {"bar": "missed, with an error in a change of 0.63 eV, where 0.5 was allowed and predicting no change gives 1.03", "least_change_taken_as_resolved": "0.65 eV"}}, "failed": {"barrier for electrons": "an error in a change of 1.63 eV, against a bar of 0.50 and 1.60 for predicting no change"}}, "known_limit": "Against 12 measured cases on GaN and SiC, ten of this method's conduction edges were within about 0.8 eV, as often high as low. MgO's was about 3 eV too low, and that of an oxide of Al and Ti 1.5 eV too high. So a change in the barrier for electrons between insulators was no better than predicting none. Where our DFT code holds a lanthanide's 4f shell in the core, it uses pslibrary's PAW files with an added f projector. That projector was set by agreement with VASP, so a repeat in VASP isn't wholly independent.", "caveats": ["The learned potential treated Sm as Y. DFT has Sm with its 4f shell in the core, so the edges leave out any 4f levels.", "By our own rule, a cell is partly crystallised if its cations' strongest Bragg peak is over half a perfect crystal's. Glassy ones have 0.15 to 0.4 of it, and some lie between.", "The hybrid's gaps of these glasses can miss those of real films by about 2 eV either way. Silica's is 9.9 eV against a measured 8.9 (Afanas'ev and Stesmans, 2000), and MgO's barriers on GaN are 2.3 eV for holes and 0.1 for electrons, against a measured 1.2 and 2.8 (Supardan and colleagues, 2019)."], "quench_ps": 13.8, "partly_crystallised": true, "strongest_bragg_peak_of_the_cations": 0.852, "barriers_ev": {"electrons": -0.457, "holes": 2.308}, "r2scan_gap_at_one_k_point_ev": 0.893, "largest_force_left_ev_angstrom": 0.101, "structure_from_learned_potential": {"lattice_angstrom": [[9.228, 5.328, 0.0], [-9.228, 5.328, 0.0], [0.0, 0.0, 45.474]], "sites_fractional": [["Si", 0.9979, 0.4992, 0.6036], ["Si", 0.1678, 0.8366, 0.6021], ["Si", 0.0035, 0.0038, 0.6021], ["Si", 0.1646, 0.3337, 0.6041], ["Si", 0.3301, 0.6653, 0.6039], ["Si", 0.3398, 0.1737, 0.6032], ["Si", 0.5048, 0.5038, 0.6033], ["Si", 0.659, 0.831, 0.6022], ["Si", 0.5009, 0.0048, 0.6022], ["Si", 0.6711, 0.3395, 0.603], ["Si", 0.8369, 0.6789, 0.6029], ["Si", 0.8307, 0.1598, 0.6031], ["C", 0.165, 0.6665, 0.5897], ["C", 0.3345, 0.0042, 0.5889], ["C", 0.1703, 0.1707, 0.5895], ["C", 0.3337, 0.5005, 0.5901], ["C", 0.4952, 0.8341, 0.5889], ["C", 0.5039, 0.3372, 0.5889], ["C", 0.6672, 0.6699, 0.5884], ["C", 0.8318, 0.9964, 0.5889], ["C", 0.6692, 0.1701, 0.5893], ["C", 0.8358, 0.5073, 0.5898], ["C", 0.0036, 0.8384, 0.5882], ["C", 0.9972, 0.3316, 0.5896], ["Si", 0.1663, 0.6663, 0.5477], ["Si", 0.3335, 0.0009, 0.5473], ["Si", 0.1676, 0.1676, 0.5476], ["Si", 0.3333, 0.5, 0.548], ["Si", 0.4987, 0.8331, 0.5473], ["Si", 0.5006, 0.334, 0.5474], ["Si", 0.6667, 0.6672, 0.5472], ["Si", 0.833, 0.9992, 0.5473], ["Si", 0.6674, 0.1676, 0.5475], ["Si", 0.8338, 0.5014, 0.5477], ["Si", 0.0004, 0.834, 0.547], ["Si", 0.9995, 0.3329, 0.5478], ["C", 0.1667, 0.5, 0.5335], ["C", 0.3333, 0.8333, 0.5335], ["C", 0.1667, 1.0, 0.5335], ["C", 0.3333, 0.3333, 0.5335], ["C", 0.5, 0.6667, 0.5335], ["C", 0.5, 0.1667, 0.5335], ["C", 0.6667, 0.5, 0.5335], ["C", 0.8333, 0.8333, 0.5335], ["C", 0.6667, 1.0, 0.5335], ["C", 0.8333, 0.3333, 0.5335], ["C", 0.0, 0.6667, 0.5335], ["C", 0.0, 0.1667, 0.5335], ["Si", 0.1667, 0.5, 0.4919], ["Si", 0.3333, 0.8333, 0.4919], ["Si", 0.1667, 1.0, 0.4919], ["Si", 0.3333, 0.3333, 0.4919], ["Si", 0.5, 0.6667, 0.4919], ["Si", 0.5, 0.1667, 0.4919], ["Si", 0.6667, 0.5, 0.4919], ["Si", 0.8333, 0.8333, 0.4919], ["Si", 0.6667, 1.0, 0.4919], ["Si", 0.8333, 0.3333, 0.4919], ["Si", 0.0, 0.6667, 0.4919], ["Si", 0.0, 0.1667, 0.4919], ["C", 0.1667, 0.6667, 0.478], ["C", 0.3333, 0.0, 0.478], ["C", 0.1667, 0.1667, 0.478], ["C", 0.3333, 0.5, 0.478], ["C", 0.5, 0.8333, 0.478], ["C", 0.5, 0.3333, 0.478], ["C", 0.6667, 0.6667, 0.478], ["C", 0.8333, 0.0, 0.478], ["C", 0.6667, 0.1667, 0.478], ["C", 0.8333, 0.5, 0.478], ["C", 0.0, 0.8333, 0.478], ["C", 0.0, 0.3333, 0.478], ["Si", 0.1667, 0.6667, 0.4365], ["Si", 0.3333, 0.0, 0.4365], ["Si", 0.1667, 0.1667, 0.4365], ["Si", 0.3333, 0.5, 0.4365], ["Si", 0.5, 0.8333, 0.4365], ["Si", 0.5, 0.3333, 0.4365], ["Si", 0.6667, 0.6667, 0.4365], ["Si", 0.8333, 0.0, 0.4365], ["Si", 0.6667, 0.1667, 0.4365], ["Si", 0.8333, 0.5, 0.4365], ["Si", 0.0, 0.8333, 0.4365], ["Si", 0.0, 0.3333, 0.4365], ["C", 1.0, 0.5, 0.4228], ["C", 0.1667, 0.8333, 0.4228], ["C", 0.0, 0.0, 0.4228], ["C", 0.1667, 0.3333, 0.4228], ["C", 0.3333, 0.6667, 0.4228], ["C", 0.3333, 0.1667, 0.4228], ["C", 0.5, 0.5, 0.4228], ["C", 0.6667, 0.8333, 0.4228], ["C", 0.5, 1.0, 0.4228], ["C", 0.6667, 0.3333, 0.4228], ["C", 0.8333, 0.6667, 0.4228], ["C", 0.8333, 0.1667, 0.4228], ["Si", 1.0, 0.5, 0.3812], ["Si", 0.1667, 0.8333, 0.3812], ["Si", 0.0, 0.0, 0.3812], ["Si", 0.1667, 0.3333, 0.3812], ["Si", 0.3333, 0.6667, 0.3812], ["Si", 0.3333, 0.1667, 0.3812], ["Si", 0.5, 0.5, 0.3812], ["Si", 0.6667, 0.8333, 0.3812], ["Si", 0.5, 1.0, 0.3812], ["Si", 0.6667, 0.3333, 0.3812], ["Si", 0.8333, 0.6667, 0.3812], ["Si", 0.8333, 0.1667, 0.3812], ["C", 0.1667, 0.6667, 0.3673], ["C", 0.3333, 0.0, 0.3673], ["C", 0.1667, 0.1667, 0.3673], ["C", 0.3333, 0.5, 0.3673], ["C", 0.5, 0.8333, 0.3673], ["C", 0.5, 0.3333, 0.3673], ["C", 0.6667, 0.6667, 0.3673], ["C", 0.8333, 0.0, 0.3673], ["C", 0.6667, 0.1667, 0.3673], ["C", 0.8333, 0.5, 0.3673], ["C", 0.0, 0.8333, 0.3673], ["C", 0.0, 0.3333, 0.3673], ["H", 0.1667, 0.6667, 0.3438], ["H", 0.3333, 0.0, 0.3438], ["H", 0.1667, 0.1667, 0.3438], ["H", 0.3333, 0.5, 0.3438], ["H", 0.5, 0.8333, 0.3438], ["H", 0.5, 0.3333, 0.3438], ["H", 0.6667, 0.6667, 0.3438], ["H", 0.8333, 0.0, 0.3438], ["H", 0.6667, 0.1667, 0.3438], ["H", 0.8333, 0.5, 0.3438], ["H", 0.0, 0.8333, 0.3438], ["H", 0.0, 0.3333, 0.3438], ["Si", 0.9988, 0.4964, 0.9998], ["Si", 0.1644, 0.8332, 0.9996], ["Si", 0.0012, 0.0026, 0.9971], ["Si", 0.1748, 0.336, 0.9998], ["Si", 0.3346, 0.6699, 0.9991], ["Si", 0.3351, 0.1746, 0.0007], ["Si", 0.5099, 0.5065, 0.999], ["Si", 0.6644, 0.8388, 0.9995], ["Si", 0.4951, 0.0014, 0.9992], ["Si", 0.6693, 0.3361, 0.998], ["Si", 0.842, 0.6661, 0.9993], ["Si", 0.8336, 0.1664, 0.0084], ["C", 0.1658, 0.6657, 0.0132], ["C", 0.332, 0.0024, 0.0137], ["C", 0.1651, 0.1673, 0.014], ["C", 0.3389, 0.5045, 0.0133], ["C", 0.4983, 0.8367, 0.0137], ["C", 0.5054, 0.3381, 0.0137], ["C", 0.6738, 0.6739, 0.0129], ["C", 0.8344, 0.0, 0.014], ["C", 0.6654, 0.1668, 0.0132], ["C", 0.8342, 0.4972, 0.0141], ["C", 0.0019, 0.8375, 0.0135], ["C", 0.0034, 0.3328, 0.0141], ["Si", 0.1662, 0.6666, 0.0549], ["Si", 0.3326, 0.9998, 0.0551], ["Si", 0.1661, 0.1661, 0.0551], ["Si", 0.3349, 0.5009, 0.0549], ["Si", 0.4989, 0.8333, 0.0551], ["Si", 0.5012, 0.3348, 0.055], ["Si", 0.6679, 0.6677, 0.0546], ["Si", 0.8337, 0.9988, 0.056], ["Si", 0.6654, 0.1667, 0.0559], ["Si", 0.833, 0.4997, 0.0552], ["Si", 0.0007, 0.8346, 0.0548], ["Si", 0.0015, 0.3339, 0.0562], ["C", 0.1667, 0.5, 0.0691], ["C", 0.3333, 0.8333, 0.0691], ["C", 0.1667, 1.0, 0.0691], ["C", 0.3333, 0.3333, 0.0691], ["C", 0.5, 0.6667, 0.0691], ["C", 0.5, 0.1667, 0.0691], ["C", 0.6667, 0.5, 0.0691], ["C", 0.8333, 0.8333, 0.0691], ["C", 0.6667, 1.0, 0.0691], ["C", 0.8333, 0.3333, 0.0691], ["C", 0.0, 0.6667, 0.0691], ["C", 0.0, 0.1667, 0.0691], ["Si", 0.1667, 0.5, 0.1107], ["Si", 0.3333, 0.8333, 0.1107], ["Si", 0.1667, 1.0, 0.1107], ["Si", 0.3333, 0.3333, 0.1107], ["Si", 0.5, 0.6667, 0.1107], ["Si", 0.5, 0.1667, 0.1107], ["Si", 0.6667, 0.5, 0.1107], ["Si", 0.8333, 0.8333, 0.1107], ["Si", 0.6667, 1.0, 0.1107], ["Si", 0.8333, 0.3333, 0.1107], ["Si", 0.0, 0.6667, 0.1107], ["Si", 0.0, 0.1667, 0.1107], ["C", 0.1667, 0.6667, 0.1246], ["C", 0.3333, 0.0, 0.1246], ["C", 0.1667, 0.1667, 0.1246], ["C", 0.3333, 0.5, 0.1246], ["C", 0.5, 0.8333, 0.1246], ["C", 0.5, 0.3333, 0.1246], ["C", 0.6667, 0.6667, 0.1246], ["C", 0.8333, 0.0, 0.1246], ["C", 0.6667, 0.1667, 0.1246], ["C", 0.8333, 0.5, 0.1246], ["C", 0.0, 0.8333, 0.1246], ["C", 0.0, 0.3333, 0.1246], ["Si", 0.1667, 0.6667, 0.1661], ["Si", 0.3333, 0.0, 0.1661], ["Si", 0.1667, 0.1667, 0.1661], ["Si", 0.3333, 0.5, 0.1661], ["Si", 0.5, 0.8333, 0.1661], ["Si", 0.5, 0.3333, 0.1661], ["Si", 0.6667, 0.6667, 0.1661], ["Si", 0.8333, 0.0, 0.1661], ["Si", 0.6667, 0.1667, 0.1661], ["Si", 0.8333, 0.5, 0.1661], ["Si", 0.0, 0.8333, 0.1661], ["Si", 0.0, 0.3333, 0.1661], ["C", 1.0, 0.5, 0.1798], ["C", 0.1667, 0.8333, 0.1798], ["C", 0.0, 0.0, 0.1798], ["C", 0.1667, 0.3333, 0.1798], ["C", 0.3333, 0.6667, 0.1798], ["C", 0.3333, 0.1667, 0.1798], ["C", 0.5, 0.5, 0.1798], ["C", 0.6667, 0.8333, 0.1798], ["C", 0.5, 1.0, 0.1798], ["C", 0.6667, 0.3333, 0.1798], ["C", 0.8333, 0.6667, 0.1798], ["C", 0.8333, 0.1667, 0.1798], ["Si", 1.0, 0.5, 0.2215], ["Si", 0.1667, 0.8333, 0.2215], ["Si", 0.0, 0.0, 0.2215], ["Si", 0.1667, 0.3333, 0.2215], ["Si", 0.3333, 0.6667, 0.2215], ["Si", 0.3333, 0.1667, 0.2215], ["Si", 0.5, 0.5, 0.2215], ["Si", 0.6667, 0.8333, 0.2215], ["Si", 0.5, 1.0, 0.2215], ["Si", 0.6667, 0.3333, 0.2215], ["Si", 0.8333, 0.6667, 0.2215], ["Si", 0.8333, 0.1667, 0.2215], ["C", 0.1667, 0.6667, 0.2353], ["C", 0.3333, 0.0, 0.2353], ["C", 0.1667, 0.1667, 0.2353], ["C", 0.3333, 0.5, 0.2353], ["C", 0.5, 0.8333, 0.2353], ["C", 0.5, 0.3333, 0.2353], ["C", 0.6667, 0.6667, 0.2353], ["C", 0.8333, 0.0, 0.2353], ["C", 0.6667, 0.1667, 0.2353], ["C", 0.8333, 0.5, 0.2353], ["C", 0.0, 0.8333, 0.2353], ["C", 0.0, 0.3333, 0.2353], ["H", 0.1667, 0.6667, 0.2589], ["H", 0.3333, 0.0, 0.2589], ["H", 0.1667, 0.1667, 0.2589], ["H", 0.3333, 0.5, 0.2589], ["H", 0.5, 0.8333, 0.2589], ["H", 0.5, 0.3333, 0.2589], ["H", 0.6667, 0.6667, 0.2589], ["H", 0.8333, 0.0, 0.2589], ["H", 0.6667, 0.1667, 0.2589], ["H", 0.8333, 0.5, 0.2589], ["H", 0.0, 0.8333, 0.2589], ["H", 0.0, 0.3333, 0.2589], ["Sr", 0.4484, 0.8019, 0.8004], ["O", 0.8376, 0.9676, 0.7447], ["O", 0.3058, 0.8408, 0.9106], ["Sm", 0.8641, 0.4918, 0.8553], ["Sm", 0.8168, 0.904, 0.6675], ["Sm", 0.703, 0.5381, 0.6685], ["Sr", 0.5989, 0.2004, 0.8005], ["O", 0.0111, 0.0083, 0.6384], ["O", 0.484, 0.0082, 0.9632], ["O", 0.5283, 0.3578, 0.6966], ["O", 0.0959, 0.7202, 0.8468], ["O", 0.9617, 0.3447, 0.8528], ["O", 0.8735, 0.504, 0.804], ["O", 0.1679, 0.4911, 0.9117], ["O", 0.9482, 0.3417, 0.7471], ["O", 0.8375, 0.9531, 0.8495], ["Sm", 0.9607, 0.3061, 0.6666], ["Sm", 0.6122, 0.7376, 0.8628], ["O", 0.9985, 0.472, 0.9647], ["O", 0.341, 0.679, 0.9628], ["O", 0.9894, 0.8652, 0.8015], ["Sm", 0.0855, 0.6337, 0.9311], ["O", 0.4275, 0.5425, 0.8486], ["Sm", 0.7154, 0.0905, 0.7329], ["O", 0.5477, 0.7087, 0.909], ["Sm", 0.9899, 0.8675, 0.8487], ["Sr", 0.3445, 0.4603, 0.6743], ["O", 0.2684, 0.1305, 0.7453], ["Sm", 0.471, 0.843, 0.6683], ["O", 0.8258, 0.1347, 0.6391], ["Sm", 0.3323, 0.9523, 0.741], ["O", 0.4474, 0.3096, 0.7978], ["Sr", 0.9762, 0.2612, 0.9349], ["O", 0.0185, 0.9619, 0.7002], ["Sm", 0.8427, 0.9661, 0.7944], ["Sr", 0.1258, 0.6742, 0.6746], ["O", 0.712, 0.7129, 0.6983], ["O", 0.5219, 0.5098, 0.6388], ["Sm", 0.2291, 0.1045, 0.797], ["O", 0.677, 0.3491, 0.6392], ["O", 0.6607, 0.9383, 0.6966], ["Sm", 0.6683, 0.2929, 0.9165], ["O", 0.4381, 0.1778, 0.9023], ["Sr", 0.9954, 0.3428, 0.7992], ["Sm", 0.4741, 0.3508, 0.7441], ["Sm", 0.5803, 0.743, 0.7349], ["O", 0.7162, 0.1115, 0.9087], ["O", 0.1835, 0.3454, 0.9643], ["Sm", 0.5303, 0.8916, 0.9287], ["O", 0.9834, 0.0028, 0.9617], ["O", 0.8414, 0.7077, 0.6387], ["O", 0.6724, 0.322, 0.9628], ["O", 0.1674, 0.8438, 0.6383], ["Sm", 0.0679, 0.1406, 0.7338], ["O", 0.9929, 0.4892, 0.64], ["O", 0.0668, 0.1639, 0.7826], ["O", 0.6615, 0.8625, 0.9641], ["O", 0.5373, 0.8971, 0.8524], ["Sr", 0.67, 0.5683, 0.8019], ["O", 0.1171, 0.3241, 0.7042], ["Sr", 0.7799, 0.7656, 0.9361], ["O", 0.6398, 0.7623, 0.7848], ["Sm", 0.7613, 0.1189, 0.8568], ["Sm", 0.2011, 0.5199, 0.7389], ["O", 0.5117, 0.9049, 0.7501], ["O", 0.5976, 0.216, 0.7474], ["Sr", 0.3537, 0.9596, 0.8637], ["Sm", 0.1852, 0.0142, 0.6657], ["O", 0.2108, 0.0724, 0.8457], ["O", 0.4004, 0.5105, 0.7415], ["O", 0.3228, 0.6617, 0.6403], ["Sm", 0.3061, 0.0254, 0.9376], ["Sm", 0.8035, 0.4151, 0.7321], ["O", 0.6366, 0.8247, 0.6382], ["O", 0.3198, 0.9504, 0.7929], ["O", 0.7613, 0.1105, 0.8059], ["O", 0.7741, 0.656, 0.8553], ["O", 0.3309, 0.6756, 0.704], ["Sr", 0.2101, 0.5506, 0.8617], ["O", 0.525, 0.5212, 0.9635], ["O", 0.1615, 0.8272, 0.9637], ["O", 0.8628, 0.6556, 0.9647], ["Sm", 0.9022, 0.758, 0.7281], ["O", 0.1527, 0.3299, 0.64], ["O", 0.6538, 0.2738, 0.855], ["Sr", 0.4276, 0.3147, 0.8573], ["O", 0.7613, 0.2514, 0.6956], ["O", 0.353, 0.1804, 0.6398], ["Sm", 0.5481, 0.1873, 0.6718], ["O", 0.3329, 0.188, 0.9658], ["O", 0.3553, 0.979, 0.6916], ["Sm", 0.358, 0.5188, 0.9367], ["O", 0.8966, 0.5885, 0.6992], ["O", 0.8772, 0.4975, 0.9045], ["O", 0.7164, 0.5546, 0.7502], ["O", 0.1057, 0.7628, 0.7451], ["Sm", 0.0822, 0.7093, 0.7945], ["O", 0.5049, 0.015, 0.6382], ["O", 0.2045, 0.5943, 0.7857]]}, "structure_after_r2scan": {"lattice_angstrom": [[9.228, 5.328, 0.0], [-9.228, 5.328, 0.0], [0.0, 0.0, 45.474]], "sites_fractional": [["Si", 0.9951, 0.4987, 0.6029], ["Si", 0.1653, 0.8354, 0.602], ["Si", 0.0012, 0.0012, 0.6013], ["Si", 0.1611, 0.3302, 0.6036], ["Si", 0.3254, 0.6605, 0.6032], ["Si", 0.3373, 0.1713, 0.6021], ["Si", 0.5006, 0.5002, 0.6025], ["Si", 0.6544, 0.8266, 0.6012], ["Si", 0.4964, 0.0003, 0.6014], ["Si", 0.6672, 0.3346, 0.6022], ["Si", 0.8331, 0.6747, 0.6026], ["Si", 0.8264, 0.1567, 0.6025], ["C", 0.1624, 0.6654, 0.5893], ["C", 0.3314, 0.0014, 0.5883], ["C", 0.1675, 0.1684, 0.5888], ["C", 0.3303, 0.4971, 0.5895], ["C", 0.4914, 0.8307, 0.5883], ["C", 0.5018, 0.335, 0.5882], ["C", 0.6641, 0.6665, 0.588], ["C", 0.8289, 0.9938, 0.5886], ["C", 0.6654, 0.1662, 0.5888], ["C", 0.832, 0.5039, 0.5894], ["C", 0.0002, 0.835, 0.588], ["C", 0.9941, 0.3298, 0.5896], ["Si", 0.1659, 0.6664, 0.5475], ["Si", 0.3328, 0.0002, 0.5471], ["Si", 0.1672, 0.1673, 0.5474], ["Si", 0.3327, 0.4993, 0.5478], ["Si", 0.4979, 0.8324, 0.5471], ["Si", 0.5004, 0.3337, 0.5472], ["Si", 0.6664, 0.6665, 0.5471], ["Si", 0.8325, 0.9986, 0.5472], ["Si", 0.6666, 0.1668, 0.5473], ["Si", 0.8331, 0.501, 0.5476], ["Si", 1.0, 0.8334, 0.547], ["Si", 0.9988, 0.3326, 0.5477], ["C", 0.1667, 0.5, 0.5335], ["C", 0.3333, 0.8333, 0.5335], ["C", 0.1667, 1.0, 0.5335], ["C", 0.3333, 0.3333, 0.5335], ["C", 0.5, 0.6667, 0.5335], ["C", 0.5, 0.1667, 0.5335], ["C", 0.6667, 0.5, 0.5335], ["C", 0.8333, 0.8333, 0.5335], ["C", 0.6667, 1.0, 0.5335], ["C", 0.8333, 0.3333, 0.5335], ["C", 0.0, 0.6667, 0.5335], ["C", 0.0, 0.1667, 0.5335], ["Si", 0.1667, 0.5, 0.4919], ["Si", 0.3333, 0.8333, 0.4919], ["Si", 0.1667, 1.0, 0.4919], ["Si", 0.3333, 0.3333, 0.4919], ["Si", 0.5, 0.6667, 0.4919], ["Si", 0.5, 0.1667, 0.4919], ["Si", 0.6667, 0.5, 0.4919], ["Si", 0.8333, 0.8333, 0.4919], ["Si", 0.6667, 1.0, 0.4919], ["Si", 0.8333, 0.3333, 0.4919], ["Si", 0.0, 0.6667, 0.4919], ["Si", 0.0, 0.1667, 0.4919], ["C", 0.1667, 0.6667, 0.478], ["C", 0.3333, 0.0, 0.478], ["C", 0.1667, 0.1667, 0.478], ["C", 0.3333, 0.5, 0.478], ["C", 0.5, 0.8333, 0.478], ["C", 0.5, 0.3333, 0.478], ["C", 0.6667, 0.6667, 0.478], ["C", 0.8333, 0.0, 0.478], ["C", 0.6667, 0.1667, 0.478], ["C", 0.8333, 0.5, 0.478], ["C", 0.0, 0.8333, 0.478], ["C", 0.0, 0.3333, 0.478], ["Si", 0.1667, 0.6667, 0.4365], ["Si", 0.3333, 0.0, 0.4365], ["Si", 0.1667, 0.1667, 0.4365], ["Si", 0.3333, 0.5, 0.4365], ["Si", 0.5, 0.8333, 0.4365], ["Si", 0.5, 0.3333, 0.4365], ["Si", 0.6667, 0.6667, 0.4365], ["Si", 0.8333, 0.0, 0.4365], ["Si", 0.6667, 0.1667, 0.4365], ["Si", 0.8333, 0.5, 0.4365], ["Si", 0.0, 0.8333, 0.4365], ["Si", 0.0, 0.3333, 0.4365], ["C", 1.0, 0.5, 0.4228], ["C", 0.1667, 0.8333, 0.4228], ["C", 0.0, 0.0, 0.4228], ["C", 0.1667, 0.3333, 0.4228], ["C", 0.3333, 0.6667, 0.4228], ["C", 0.3333, 0.1667, 0.4228], ["C", 0.5, 0.5, 0.4228], ["C", 0.6667, 0.8333, 0.4228], ["C", 0.5, 1.0, 0.4228], ["C", 0.6667, 0.3333, 0.4228], ["C", 0.8333, 0.6667, 0.4228], ["C", 0.8333, 0.1667, 0.4228], ["Si", 1.0, 0.5, 0.3812], ["Si", 0.1667, 0.8333, 0.3812], ["Si", 0.0, 0.0, 0.3812], ["Si", 0.1667, 0.3333, 0.3812], ["Si", 0.3333, 0.6667, 0.3812], ["Si", 0.3333, 0.1667, 0.3812], ["Si", 0.5, 0.5, 0.3812], ["Si", 0.6667, 0.8333, 0.3812], ["Si", 0.5, 1.0, 0.3812], ["Si", 0.6667, 0.3333, 0.3812], ["Si", 0.8333, 0.6667, 0.3812], ["Si", 0.8333, 0.1667, 0.3812], ["C", 0.1667, 0.6667, 0.3673], ["C", 0.3333, 0.0, 0.3673], ["C", 0.1667, 0.1667, 0.3673], ["C", 0.3333, 0.5, 0.3673], ["C", 0.5, 0.8333, 0.3673], ["C", 0.5, 0.3333, 0.3673], ["C", 0.6667, 0.6667, 0.3673], ["C", 0.8333, 0.0, 0.3673], ["C", 0.6667, 0.1667, 0.3673], ["C", 0.8333, 0.5, 0.3673], ["C", 0.0, 0.8333, 0.3673], ["C", 0.0, 0.3333, 0.3673], ["H", 0.1667, 0.6667, 0.3438], ["H", 0.3333, 0.0, 0.3438], ["H", 0.1667, 0.1667, 0.3438], ["H", 0.3333, 0.5, 0.3438], ["H", 0.5, 0.8333, 0.3438], ["H", 0.5, 0.3333, 0.3438], ["H", 0.6667, 0.6667, 0.3438], ["H", 0.8333, 0.0, 0.3438], ["H", 0.6667, 0.1667, 0.3438], ["H", 0.8333, 0.5, 0.3438], ["H", 0.0, 0.8333, 0.3438], ["H", 0.0, 0.3333, 0.3438], ["Si", 0.0017, 0.4993, 0.0019], ["Si", 0.1695, 0.8346, 0.001], ["Si", 0.0049, 0.9985, 0.9977], ["Si", 0.1646, 0.326, 0.9992], ["Si", 0.3329, 0.6659, 0.9992], ["Si", 0.3417, 0.1693, 0.0006], ["Si", 0.5041, 0.4983, 0.9987], ["Si", 0.6643, 0.834, 0.9977], ["Si", 0.5002, 0.0022, 1.0], ["Si", 0.676, 0.3362, 0.001], ["Si", 0.8453, 0.6672, 0.9992], ["Si", 0.8333, 0.1646, 0.0093], ["C", 0.169, 0.6665, 0.0143], ["C", 0.336, 0.001, 0.0146], ["C", 0.1697, 0.1647, 0.0132], ["C", 0.3337, 0.4975, 0.0123], ["C", 0.4999, 0.8335, 0.0131], ["C", 0.5068, 0.3356, 0.014], ["C", 0.6719, 0.6686, 0.0115], ["C", 0.8354, 0.9976, 0.0125], ["C", 0.6671, 0.1652, 0.0153], ["C", 0.8378, 0.5011, 0.0153], ["C", 0.0033, 0.8353, 0.0142], ["C", 0.0018, 0.3312, 0.0149], ["Si", 0.1672, 0.6673, 0.0554], ["Si", 0.3333, 0.9997, 0.0555], ["Si", 0.1675, 0.1659, 0.0548], ["Si", 0.3336, 0.4993, 0.0545], ["Si", 0.4992, 0.8326, 0.0548], ["Si", 0.5013, 0.3344, 0.0552], ["Si", 0.6674, 0.6668, 0.0541], ["Si", 0.8336, 0.9984, 0.0558], ["Si", 0.6656, 0.1662, 0.0567], ["Si", 0.8339, 0.5011, 0.0558], ["Si", 0.0008, 0.834, 0.0552], ["Si", 0.0008, 0.3335, 0.0566], ["C", 0.1667, 0.5, 0.0691], ["C", 0.3333, 0.8333, 0.0691], ["C", 0.1667, 1.0, 0.0691], ["C", 0.3333, 0.3333, 0.0691], ["C", 0.5, 0.6667, 0.0691], ["C", 0.5, 0.1667, 0.0691], ["C", 0.6667, 0.5, 0.0691], ["C", 0.8333, 0.8333, 0.0691], ["C", 0.6667, 1.0, 0.0691], ["C", 0.8333, 0.3333, 0.0691], ["C", 0.0, 0.6667, 0.0691], ["C", 0.0, 0.1667, 0.0691], ["Si", 0.1667, 0.5, 0.1107], ["Si", 0.3333, 0.8333, 0.1107], ["Si", 0.1667, 1.0, 0.1107], ["Si", 0.3333, 0.3333, 0.1107], ["Si", 0.5, 0.6667, 0.1107], ["Si", 0.5, 0.1667, 0.1107], ["Si", 0.6667, 0.5, 0.1107], ["Si", 0.8333, 0.8333, 0.1107], ["Si", 0.6667, 1.0, 0.1107], ["Si", 0.8333, 0.3333, 0.1107], ["Si", 0.0, 0.6667, 0.1107], ["Si", 0.0, 0.1667, 0.1107], ["C", 0.1667, 0.6667, 0.1246], ["C", 0.3333, 0.0, 0.1246], ["C", 0.1667, 0.1667, 0.1246], ["C", 0.3333, 0.5, 0.1246], ["C", 0.5, 0.8333, 0.1246], ["C", 0.5, 0.3333, 0.1246], ["C", 0.6667, 0.6667, 0.1246], ["C", 0.8333, 0.0, 0.1246], ["C", 0.6667, 0.1667, 0.1246], ["C", 0.8333, 0.5, 0.1246], ["C", 0.0, 0.8333, 0.1246], ["C", 0.0, 0.3333, 0.1246], ["Si", 0.1667, 0.6667, 0.1661], ["Si", 0.3333, 0.0, 0.1661], ["Si", 0.1667, 0.1667, 0.1661], ["Si", 0.3333, 0.5, 0.1661], ["Si", 0.5, 0.8333, 0.1661], ["Si", 0.5, 0.3333, 0.1661], ["Si", 0.6667, 0.6667, 0.1661], ["Si", 0.8333, 0.0, 0.1661], ["Si", 0.6667, 0.1667, 0.1661], ["Si", 0.8333, 0.5, 0.1661], ["Si", 0.0, 0.8333, 0.1661], ["Si", 0.0, 0.3333, 0.1661], ["C", 1.0, 0.5, 0.1798], ["C", 0.1667, 0.8333, 0.1798], ["C", 0.0, 0.0, 0.1798], ["C", 0.1667, 0.3333, 0.1798], ["C", 0.3333, 0.6667, 0.1798], ["C", 0.3333, 0.1667, 0.1798], ["C", 0.5, 0.5, 0.1798], ["C", 0.6667, 0.8333, 0.1798], ["C", 0.5, 1.0, 0.1798], ["C", 0.6667, 0.3333, 0.1798], ["C", 0.8333, 0.6667, 0.1798], ["C", 0.8333, 0.1667, 0.1798], ["Si", 1.0, 0.5, 0.2215], ["Si", 0.1667, 0.8333, 0.2215], ["Si", 0.0, 0.0, 0.2215], ["Si", 0.1667, 0.3333, 0.2215], ["Si", 0.3333, 0.6667, 0.2215], ["Si", 0.3333, 0.1667, 0.2215], ["Si", 0.5, 0.5, 0.2215], ["Si", 0.6667, 0.8333, 0.2215], ["Si", 0.5, 1.0, 0.2215], ["Si", 0.6667, 0.3333, 0.2215], ["Si", 0.8333, 0.6667, 0.2215], ["Si", 0.8333, 0.1667, 0.2215], ["C", 0.1667, 0.6667, 0.2353], ["C", 0.3333, 0.0, 0.2353], ["C", 0.1667, 0.1667, 0.2353], ["C", 0.3333, 0.5, 0.2353], ["C", 0.5, 0.8333, 0.2353], ["C", 0.5, 0.3333, 0.2353], ["C", 0.6667, 0.6667, 0.2353], ["C", 0.8333, 0.0, 0.2353], ["C", 0.6667, 0.1667, 0.2353], ["C", 0.8333, 0.5, 0.2353], ["C", 0.0, 0.8333, 0.2353], ["C", 0.0, 0.3333, 0.2353], ["H", 0.1667, 0.6667, 0.2589], ["H", 0.3333, 0.0, 0.2589], ["H", 0.1667, 0.1667, 0.2589], ["H", 0.3333, 0.5, 0.2589], ["H", 0.5, 0.8333, 0.2589], ["H", 0.5, 0.3333, 0.2589], ["H", 0.6667, 0.6667, 0.2589], ["H", 0.8333, 0.0, 0.2589], ["H", 0.6667, 0.1667, 0.2589], ["H", 0.8333, 0.5, 0.2589], ["H", 0.0, 0.8333, 0.2589], ["H", 0.0, 0.3333, 0.2589], ["Sr", 0.4083, 0.7627, 0.8029], ["O", 0.8089, 0.929, 0.7467], ["O", 0.2536, 0.8522, 0.9109], ["Sm", 0.8023, 0.4432, 0.8612], ["Sm", 0.8108, 0.9024, 0.6662], ["Sm", 0.6907, 0.5235, 0.6688], ["Sr", 0.5593, 0.1588, 0.8006], ["O", 0.0098, 0.0062, 0.6374], ["O", 0.5077, 0.0223, 0.9646], ["O", 0.48, 0.3283, 0.6943], ["O", 0.0316, 0.6619, 0.8498], ["O", 0.9208, 0.3124, 0.857], ["O", 0.8278, 0.4537, 0.7964], ["O", 0.1285, 0.4894, 0.9124], ["O", 0.9284, 0.2918, 0.7497], ["O", 0.7968, 0.916, 0.8527], ["Sm", 0.9481, 0.3061, 0.6666], ["Sm", 0.5651, 0.701, 0.8625], ["O", 0.0073, 0.485, 0.9669], ["O", 0.3316, 0.6658, 0.9628], ["O", 0.9555, 0.8305, 0.8049], ["Sm", 0.0502, 0.6418, 0.9328], ["O", 0.3695, 0.5088, 0.8478], ["Sm", 0.7006, 0.0792, 0.7352], ["O", 0.5016, 0.6733, 0.9093], ["Sm", 0.9543, 0.8306, 0.8532], ["Sr", 0.3318, 0.4488, 0.6729], ["O", 0.2328, 0.0906, 0.7467], ["Sm", 0.4586, 0.8289, 0.6684], ["O", 0.8154, 0.1283, 0.6386], ["Sm", 0.3011, 0.9088, 0.7414], ["O", 0.4162, 0.2778, 0.7993], ["Sr", 0.9143, 0.2823, 0.9348], ["O", 0.0026, 0.952, 0.7008], ["Sm", 0.8066, 0.9321, 0.7977], ["Sr", 0.1106, 0.6734, 0.6742], ["O", 0.6904, 0.7024, 0.6979], ["O", 0.513, 0.5038, 0.638], ["Sm", 0.196, 0.0701, 0.799], ["O", 0.674, 0.3375, 0.6385], ["O", 0.6616, 0.9555, 0.6948], ["Sm", 0.5751, 0.2409, 0.9273], ["O", 0.3667, 0.2001, 0.9047], ["Sr", 0.9665, 0.3083, 0.8029], ["Sm", 0.4417, 0.3187, 0.743], ["Sm", 0.5573, 0.7117, 0.7379], ["O", 0.6502, 0.0863, 0.909], ["O", 0.1413, 0.3122, 0.9636], ["Sm", 0.4815, 0.8639, 0.9308], ["O", 0.0068, 0.9963, 0.962], ["O", 0.8355, 0.6987, 0.6386], ["O", 0.7004, 0.3291, 0.9665], ["O", 0.1667, 0.8459, 0.6382], ["Sm", 0.04, 0.1284, 0.7359], ["O", 0.989, 0.4941, 0.6392], ["O", 0.0335, 0.1328, 0.7859], ["O", 0.6582, 0.8444, 0.962], ["O", 0.489, 0.863, 0.8532], ["Sr", 0.6334, 0.5283, 0.802], ["O", 0.1062, 0.3154, 0.7039], ["Sr", 0.703, 0.6758, 0.9356], ["O", 0.6006, 0.7241, 0.7899], ["Sm", 0.7197, 0.0844, 0.8601], ["Sm", 0.1727, 0.501, 0.7405], ["O", 0.4921, 0.8817, 0.7534], ["O", 0.581, 0.2058, 0.7483], ["Sr", 0.3447, 0.9696, 0.8658], ["Sm", 0.1867, 0.0241, 0.6666], ["O", 0.1714, 0.0397, 0.8491], ["O", 0.3673, 0.4834, 0.7456], ["O", 0.3109, 0.6486, 0.6393], ["Sm", 0.1999, 0.0229, 0.9355], ["Sm", 0.803, 0.4161, 0.7399], ["O", 0.6258, 0.8134, 0.6369], ["O", 0.2846, 0.9104, 0.795], ["O", 0.7304, 0.0853, 0.8085], ["O", 0.7187, 0.6067, 0.8555], ["O", 0.3143, 0.6641, 0.7059], ["Sr", 0.1648, 0.5288, 0.8618], ["O", 0.5038, 0.4949, 0.9626], ["O", 0.173, 0.8372, 0.9654], ["O", 0.8727, 0.6642, 0.9641], ["Sm", 0.884, 0.7508, 0.7293], ["O", 0.1453, 0.3222, 0.6394], ["O", 0.5904, 0.2221, 0.854], ["Sr", 0.3849, 0.2961, 0.8562], ["O", 0.7569, 0.2619, 0.6991], ["O", 0.3528, 0.1808, 0.6381], ["Sm", 0.5463, 0.1731, 0.6728], ["O", 0.3599, 0.1762, 0.9649], ["O", 0.3415, 0.9578, 0.6922], ["Sm", 0.3132, 0.4808, 0.935], ["O", 0.883, 0.5767, 0.7008], ["O", 0.8052, 0.452, 0.9101], ["O", 0.6786, 0.5436, 0.7494], ["O", 0.0739, 0.7029, 0.7464], ["Sm", 0.0436, 0.6697, 0.7974], ["O", 0.4954, 0.0048, 0.6374], ["O", 0.1708, 0.5562, 0.791]]}, "definitions": "The barrier for holes is the channel's valence edge less the insulator's, and that for electrons is the insulator's conduction edge less the channel's. By our own rule, the glass's valence edge passes over one filled level for every 20 anions, which in oxides usually puts it 0.2 to 0.7 eV under the highest, and with nitrogen can put it further. Its conduction edge passes over up to as many empty levels that are spread over fewer than ten atoms.", "run_times": ["r²SCAN and HSE06 on the channel's crystal in our DFT code (8 atoms): 8 s on 16 vCPUs (Intel Xeon).", "melt, quench and vibrations of the glass with PET-MAD, 6 runs (94 atoms): 1,532 to 1,611 s each on 4 vCPUs (AMD EPYC).", "r²SCAN relaxation of the glass in our DFT code, 6 runs (94 atoms): 260 to 759 s each on 16 vCPUs (Intel Xeon).", "levels of the glass in our DFT code, once with HSE06 and twice with dielectric-dependent PBE0, 6 runs (94 atoms): 400 to 772 s each on 16 vCPUs (Intel Xeon).", "melt and quench of the insulator on the channel with PET-MAD, 10 runs (267 atoms): 1,070 to 1,434 s each on 16 vCPUs (AMD EPYC).", "r²SCAN relaxation of the stack in our DFT code, 10 runs (363 atoms): 288 to 901 s each on 16 vCPUs (Intel Xeon)."]}